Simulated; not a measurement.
{"formula": "CoPtO2", "space_group": "R-3m", "property": "electron–phonon coupling and superconductivity", "method": {"name": "Harmonic phonons and their coupling to the electrons by linear response in r²SCAN, without spin–orbit coupling, and then the isotropic Eliashberg equations, with an assumed μ* of 0.13, the conventional value (arXiv:cond-mat/9604124), which we take at the phonons' root mean square energy", "program": "dft", "known_error": "In our tests on 39 superconductors it gave 0.3 to 5.5 times the measured transition temperature, and typically 1.3 times, on 20 its λ was typically 1.5 times the value inferred from experiment, and a few metals that hardly superconduct, or don't, got transitions of up to 12 K."}, "notes": ["The mesh of phonons stands for a supercell 11 Å wide. The electrons' smearing of 0.4 eV, with which the phonons were calculated, can hide a weak charge-density wave.", "Spin–orbit coupling is left out, which may matter with Pt.", "A transition temperature of zero means that none was found down to 0.1 K."], "structure": {"cell": {"a": 2.823, "c": 17.786}, "sites": [["Co", "3a", 0, 0, 0], ["Pt", "3b", 0, 0, 0.5], ["O", "6c", 0, 0, 0.3877]], "relaxed_in": "r²SCAN", "starting_structure": "a calculated one from the Materials Project"}, "values": {"electron_phonon_coupling_lambda": 0.07, "lambda_by_the_element_that_moves": {"Co": 0.0, "Pt": 0.06, "O": 0.0}, "three_lowest_branches_share_of_lambda_percent": 97, "most_strongly_coupled_share_of_the_zone_that_gives_half_of_lambda_percent": 15, "superconducting_temperature_K": 0.0, "superconducting_temperature_at_other_mu_star_K": {"0.10": 0, "0.16": 0}, "superconducting_temperature_anisotropic_K": 0.0, "sommerfeld_coefficient_with_phonon_enhancement_mJ_per_K2_per_mol_of_formula_units": 0.83, "states_of_both_spins_at_fermi_level_per_eV_per_atom": 0.08, "plasma_energy_eV": 4.8, "root_mean_square_fermi_speed_1e6_m_per_s": 1.05, "coupling_weighted_logarithmic_mean_phonon_energy_meV": 16, "coupling_weighted_root_mean_square_phonon_energy_meV": 20, "lambda_times_mean_square_phonon_energy_meV2": 26, "phonon_energy_below_which_half_of_lambda_lies_meV": 15, "highest_phonon_energy_meV": 93}, "measured": ["The measured resistivity is 1.82 μΩ cm, in the basal plane, at room temperature, by multi-contact electrical measurement, on single crystals (Nandi et al., arXiv:1804.01896, 2018).", "A measured resistivity includes scattering by defects, and in a magnet by spins."], "ground_state": {"method": "r²SCAN", "program": "dft", "energy_above_hull_meV_per_atom": 0, "magnetic_order": "none"}, "notes_on_the_results": {"notes": ["With an eighth of the points on the mesh for the Fermi surface, λ comes out 12% lower. That is usually mostly the coarser mesh's own error, and no error bar. The full mesh's density of states is within 3% of the converged one. The phonons' own mesh wasn't refined."]}, "run_times": {"this_property": ["r²SCAN single point (4 atoms, 256 k-points): 2 s on 4 vCPUs (AMD EPYC).", "r²SCAN relaxation (4 atoms, 1,323 k-points, 4 steps): 12 s on 4 vCPUs (AMD EPYC).", "r²SCAN relaxation (4 atoms, 5,776 k-points, 3 steps): 13 s on 16 vCPUs (AMD EPYC).", "r²SCAN DFPT electron–phonon coupling with its ground state, Boltzmann resistivity and Eliashberg equations (4 atoms, 864 k-points, 32-point q-mesh, 16,384-point fine k- and q-mesh): 49 min on 16 vCPUs (AMD EPYC).", "Together these used 13 vCPU-hours."]}}